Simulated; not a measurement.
{"formula": "Na2AgCuF6", "space_group": "P2_1/c", "property": "effective masses", "method": {"name": "r²SCAN without spin–orbit coupling or phonons, as the bare bands' conductivity masses, averaged over each edge's carriers at 300 K", "program": "The DFT code and BoltzTraP2 26.3.1"}, "notes": ["A carrier's mass is the harmonic mean over directions.", "The distance to the next band is the least at one k-point, among the states within 0.1 eV of the edge.", "The moments are held in their order, which a real crystal may have lost at 300 K. Another order, even of nearly the same energy, can halve or double a heavy mass.", "Values are capped at 50 mₑ. A heavier mass is only rough, and the interpolation's noise can make it far too light.", "The remaining notes are on the crystal's structure and ground state.", "r²SCAN can choose the wrong magnetic order, or give one to a crystal that really has none."], "caution": "Some of these results are doubtful; see the notes after them.", "values": {"electron_mass_mₑ": 3.8, "electron_masses_by_direction_mₑ": {"along a": 1.4, "normal to the ab plane": 11, "along b": "over 50"}, "electron_density_of_states_mass_mₑ": 7.7, "effective_density_of_conduction_states_at_300_K_per_cm3": 5.3e+20, "distance_to_the_next_conduction_band_of_its_spin_eV": 0.0, "hole_mass_mₑ": 2.3, "hole_masses_by_direction_mₑ": {"along b": 1.2, "along a": 2.1, "normal to the ab plane": 50}, "hole_density_of_states_mass_mₑ": 5.6, "effective_density_of_valence_states_at_300_K_per_cm3": 3.4e+20, "distance_to_the_next_valence_band_of_its_spin_eV": 0.0}, "structure": {"cell": {"a": 5.468, "b": 5.8, "c": 9.55, "beta": 123.83}, "sites": [["Na", "4e", 0.2191, 0.056, 0.7365], ["Ag", "2a", 0, 0, 0], ["Cu", "2d", 0.5, 0, 0.5], ["F", "4e", 0.1642, 0.1751, 0.4554], ["F", "4e", 0.2507, 0.7317, 0.4129], ["F", "4e", 0.4049, 0.0764, 0.2801]], "relaxed_in": "r²SCAN", "starting_structure": "a calculated one from the Alexandria database"}, "ground_state": {"method": "r²SCAN", "program": "dft", "energy_above_hull_meV_per_atom": 0, "magnetic_order": "antiferromagnetic"}, "notes_on_the_results": {"notes": ["Electrons: 1.42 mₑ along a, 11.1 normal to the ab plane and 150 along b, with a harmonic mean of 3.75. Their density-of-states mass, with all bands and valleys, is 7.66 mₑ. Two bands of one spin meet at the edge, to within 5 meV.", "The gap of these bands, 0.50 eV, is well under HSE06's, 1.28, but HSE06 can overstate the gaps of such compounds, so either may be the nearer.", "The real crystal may be a metal, without these band edges.", "The magnetic cell is twice as large as the crystal's primitive cell. That folds the bands, so the next band can be the same one, brought from another wavevector.", "The remaining notes are on the crystal's structure and ground state.", "Without a U, the gap in r²SCAN of a compound with moments on an open d shell can be several times too narrow."], "on_the_method": {"known_error": "We have no test on magnets or on bands as narrow as its electrons', whose masses depend strongly on the functional, and whose real carriers often hop as small polarons."}}, "run_times": {"this_property": ["r²SCAN single point with band energies, 9 runs (40 atoms, 80 k-points, spin-polarised): from 83 s (bands at 2 k-points) to 8.0 min (bands at 257 k-points) on 16 vCPUs (Intel Xeon), summing to 49 min.", "BoltzTraP2, band interpolation and Boltzmann transport (40 atoms, 22 bands, 645 irreducible k-points): 22 s on 4 vCPUs (AMD EPYC).", "Together these used 13 vCPU-hours."]}}